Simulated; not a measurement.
{"formula": "Cu2ZnSiSe4", "space_group": "I-42m", "property": "Seebeck coefficient against doping and temperature", "of": {"carriers": "electrons"}, "method": {"name": "Boltzmann equation at a constant relaxation time, on HSE06's bands with spin–orbit coupling, as our own script fitted them to its levels and r²SCAN's", "program": "The DFT code and BoltzTraP2 26.3.1", "known_error": "In our tests on 16 doped crystals with gaps under 1 eV in r²SCAN, it missed 66 measured coefficients by 20 μV/K in the median, and nine in ten by under 70."}, "notes": ["BoltzTraP2 interpolated the bands from 141 k-points that symmetry leaves distinct, and misses further points near the edges by about 2 meV.", "Each mass is that of one parabolic band with as many electrons and the same conductivity or Seebeck coefficient.", "The values without an axis are for grains of all orientations side by side.", "While one sign of carrier conducts, the coefficient depends on how the relaxation time changes with energy, and not on its length. The second set of values has scattering in proportion to the density of states, which in doped crystals missed measurements by more, nearly always falling short, and sometimes had the wrong sign.", "Doping only moves the Fermi level in the static crystal's bands, which is crude at 10²¹ per cm³. Phonon drag and polarons are left out, and whether the crystal can be so doped or so heated isn't calculated.", "The remaining notes are on the crystal's structure and ground state.", "r²SCAN puts Cu's and Ag's filled d levels too high, so such a compound's gap is typically 0.6 to 1.1 eV too narrow, and can close."], "caution": "Some of these results are doubtful; see the notes after them.", "structure": {"cell": {"a": 5.521, "c": 11.083}, "sites": [["Cu", "4d", 0, 0.5, 0.25], ["Zn", "2a", 0, 0, 0], ["Si", "2b", 0, 0, 0.5], ["Se", "8i", 0.2367, 0.2367, 0.3748]], "relaxed_in": "r²SCAN", "starting_structure": "a calculated one from the Materials Project"}, "values": {"net_doping_per_cm3": [1e+18, 1e+19, 1e+20, 1e+21], "seebeck_coefficient_microvolt_per_K": {"300 K": [-253, -95, -45, null], "600 K": [-348, -168, -87, null], "900 K": [-421, -237, -130, null]}, "seebeck_coefficient_with_scattering_by_density_of_states_microvolt_per_K": {"300 K": [-202, -59, 29, null], "600 K": [-287, -110, 17, null], "900 K": [-340, -152, -5, null]}, "seebeck_coefficient_by_axis_microvolt_per_K": {"a": {"300 K": [-253, -95, -47, null], "600 K": [-348, -168, -90, null], "900 K": [-423, -239, -135, null]}, "c": {"300 K": [-254, -95, -42, null], "600 K": [-348, -167, -80, null], "900 K": [-417, -232, -118, null]}}, "conductivity_over_relaxation_time_1e18_per_ohm_m_s": {"300 K": [0.18, 1.6, 11, null], "600 K": [0.16, 1.5, 11, null], "900 K": [0.14, 1.4, 10, null]}, "conductivity_over_relaxation_time_by_axis_1e18_per_ohm_m_s": {"a": {"300 K": [0.18, 1.7, 12, null], "600 K": [0.17, 1.6, 11, null], "900 K": [0.15, 1.4, 11, null]}, "c": {"300 K": [0.16, 1.5, 10, null], "600 K": [0.15, 1.4, 9.8, null], "900 K": [0.13, 1.3, 9.1, null]}}, "undoped_seebeck_coefficient_microvolt_per_K": {"900 K": -532}, "undoped_seebeck_coefficient_with_scattering_by_density_of_states_microvolt_per_K": {"900 K": -836}, "undoped_seebeck_coefficient_by_axis_microvolt_per_K": {"a": {"900 K": -535}, "c": {"900 K": -526}}, "undoped_conductivity_over_relaxation_time_1e18_per_ohm_m_s": {"900 K": 0.00041}, "undoped_conductivity_over_relaxation_time_by_axis_1e18_per_ohm_m_s": {"a": {"900 K": 0.00043}, "c": {"900 K": 0.00039}}, "undoped_carriers_of_each_sign_per_cm3": {"900 K": 2300000000000000.0}, "fermi_level_above_the_conduction_band_bottom_eV": {"300 K": [0.0, 0.1, 0.37, null], "600 K": [-0.07, 0.07, 0.35, null], "900 K": [-0.17, 0.02, 0.31, null]}, "conductivity_mass_in_electron_masses": {"300 K": [0.16, 0.17, 0.25, null], "600 K": [0.18, 0.19, 0.26, null], "900 K": [0.2, 0.21, 0.28, null]}, "seebeck_mass_in_electron_masses": {"300 K": [0.15, 0.16, 0.33, null], "600 K": [0.16, 0.17, 0.33, null], "900 K": [0.19, 0.2, 0.36, null]}, "highest_power_factor_over_relaxation_time_1e10_W_per_m_K2_s": {"300 K": 3.6, "600 K": 13, "900 K": 27}, "doping_at_that_power_factor_per_cm3": {"300 K": 3e+20, "600 K": 3e+20, "900 K": 3e+20}, "seebeck_coefficient_at_that_power_factor_microvolt_per_K": {"300 K": -39, "600 K": -72, "900 K": -99}, "with_a_coefficient_of_at_least_100_microvolt_per_K": {"highest_power_factor_over_relaxation_time_1e10_W_per_m_K2_s": {"300 K": 1.5, "600 K": 4.9, "900 K": 26}, "doping_at_that_power_factor_per_cm3": {"300 K": 5e+18, "600 K": 4e+19, "900 K": 3e+20}, "seebeck_coefficient_at_that_power_factor_microvolt_per_K": {"300 K": -130, "600 K": -100, "900 K": -100}}, "gap_of_these_bands_eV": 1.5}, "ground_state": {"method": "r²SCAN", "program": "dft", "energy_above_hull_meV_per_atom": 6, "magnetic_order": "none"}, "notes_on_the_results": {"notes": ["The bands are r²SCAN's, corrected by a fit to HSE06's own levels at 36 k-points. Near the edges the fit misses a point that is left out of it by about 5 meV, on average.", "The bands have a gap of 1.50 eV, against a gap of 0.76 eV in r²SCAN with spin–orbit coupling.", "Within 0.3 eV of their bottom, the conduction bands have minima at Γ (one valley).", "The undoped values hang on the gap, and the coefficient above all on the assumption that electrons and holes have the same relaxation time. At 900 K they hold only for a perfect crystal, since a real one's defects can outnumber so few carriers. At 900 K the coefficient can be tens of μV/K off, since the sums count no state over 18 kT from the Fermi level. At 300 and 600 K the gap is too wide for the sums to give them.", "A null Seebeck coefficient at one doping is where the Fermi level would lie over 0.5 eV beyond the gap, which wasn't calculated.", "The highest power factor is sought among the dopings of 10¹⁷ to 10²¹ per cm³ that give the coefficient the carriers' own sign, and leave the Fermi level within 0.5 eV of the gap. At 300, 600 and 900 K it is still rising at one of those limits. At 300, 600 and 900 K its coefficient is under 100 μV/K in size, so the carriers' own conduction of heat would leave a poor thermoelectric.", "The remaining notes are on the crystal's structure and ground state.", "Another structure of this formula, one from the Materials Project in space group I-4, lies 6 meV per atom below the crystal."]}, "run_times": {"this_property": ["r²SCAN+SOC single point with band energies, 5 runs (8 atoms, 147 k-points): from 12 s (bands at 7 k-points) to 30 s (bands at 91 k-points) on 16 vCPUs (AMD EPYC), summing to 89 s.", "r²SCAN+SOC single point with band energies (8 atoms, 147 k-points, bands at 6 k-points): 29 s on 4 vCPUs (AMD EPYC).", "Gaussian-process model of a hybrid's correction to the bands, 3 runs: 1 s each on 4 vCPUs (AMD EPYC), summing to 3 s.", "HSE06+SOC single point with band energies, 2 runs (8 atoms, 3×3×3 k-mesh, light settings): 92 s (bands at 12 k-points) and 2.2 min (bands at 18 k-points) on 16 vCPUs (AMD EPYC).", "BoltzTraP2, band interpolation and Boltzmann transport (8 atoms, 10 bands, 141 irreducible k-points): 10 s on 4 vCPUs (AMD EPYC).", "BoltzTraP2, band interpolation and search for valleys (8 atoms, 10 bands, 141 irreducible k-points): 9 s on 4 vCPUs (AMD EPYC).", "Together these used 86 vCPU-minutes."]}}